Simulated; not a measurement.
{"formula": "MnTi2(PO4)3", "space_group": "R-3c", "property": "lattice thermal conductivity", "of": {"temperature_K": 300}, "method": {"name": "harmonic phonons by finite displacements in r²SCAN+U", "program": "Our DFT code for the forces and phonopy 4.13 for the interpolation, with our own scripts for the force constants and sums", "known_error": "In our tests of r²SCAN, 11 of 136 crystals with a measured structure had an imaginary mode, and in 7 crystals whose lowest mode was at 20i to 73i cm⁻¹, VASP's lay within 9 cm⁻¹ of it."}, "notes": ["The remaining notes are on the crystal's structure and ground state.", "In our tests on oxides, the gap in r²SCAN with a U missed measured ones by 0.5 eV on average, and was about as often too wide as too narrow.", "r²SCAN+U can choose the wrong magnetic order, or give one to a crystal that really has none."], "caution": "Some of these results are doubtful; see the notes after them.", "values": {"conductivity_W_per_m_K": null}, "structure": {"cell": {"a": 8.623, "c": 20.936}, "sites": [["Mn", "6b", 0, 0, 0], ["Ti", "12c", 0, 0, 0.1445], ["P", "18e", 0.2934, 0, 0.25], ["O", "36f", -0.003, 0.1914, 0.1901], ["O", "36f", 0.0196, 0.1856, 0.9219]], "relaxed_in": "r²SCAN+U (U = 1.7 eV on Mn and 1.4 eV on Ti)", "starting_structure": "a calculated one from the Materials Project"}, "ground_state": {"method": "r²SCAN+U", "program": "our DFT code", "energy_above_hull_meV_per_atom": 1, "magnetic_order": "ferrimagnetic", "kind_of_order_is_decided_in_this_method": false}, "notes_on_the_results": {"notes": ["No conductivity was calculated, since the Boltzmann equation needs every phonon to be real.", "With so small a gap the electrons are smeared by 0.15 eV, as a metal's are, which can put some of them across it.", "There are imaginary modes at 4 of the 4 wavevectors that were calculated. The lowest calculated mode is 278i cm⁻¹ at Γ. It has 88% of its kinetic energy on O and 12% on Ti. O moves furthest. So the crystal, as calculated, would distort at 0 K.", "The remaining notes are on the crystal's structure and ground state.", "The magnetic order is undecided, since the lowest states are too close to rank with confidence."]}, "run_times": {"this_property": ["Our DFT code, r²SCAN+U single point, 87 runs (spin-polarised): from 27 s (36 atoms, 128 k-points) to 6.5 min (72 atoms, 64 k-points) on 16 vCPUs (AMD EPYC), summing to 6.3 h.", "phonopy, phonon spectrum and thermal properties from given force constants (36 atoms): 3 s on 4 vCPUs (AMD EPYC).", "phonopy, phonon density of states from given force constants (36 atoms): 2 s on 4 vCPUs (AMD EPYC).", "Together these used 101 vCPU-hours."]}}